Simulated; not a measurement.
{"formula": "CaLaO2(O2)", "space_group": "Cm", "property": "electric field gradients and quadrupole couplings", "method": {"name": "r²SCAN", "program": "dft", "known_error": "In our tests on 74 crystals, none a known magnet or with a U, 83 quadrupole couplings lay typically 10% from the measured ones, but small ones can be far off, and in four salts with nearly degenerate d orbitals Fe's Mössbauer splittings were mostly 1.6 to 3 times too large."}, "notes": ["The gradients are for atoms at rest. Vzz is the tensor's principal value of largest size. A coupling is the size of eQVzz/h, for the isotope's tabulated quadrupole moment Q (Stone, IAEA, INDC(NDS)-0833, 2021). A site's number counts its element's sites in the structure's order.", "The gradients are those of the magnetic state, whose order, uneven filling of the orbitals or slight distortion can give a site a gradient or an asymmetry that the structure's symmetry forbids. Where it makes a site's atoms differ, the largest is given. An NQR line leaves out the hyperfine field of that order, which would split it.", "The remaining notes are on the crystal's structure and ground state.", "Where the moments lie on non-metals, the gap in r²SCAN can be far narrower than a hybrid functional's.", "r²SCAN can choose the wrong magnetic order, or give one to a crystal that really has none."], "caution": "Some of these results are doubtful; see the notes after them.", "values": {"sites": {"Ca": {"Vzz_1e21_V_per_m2": 1.88, "asymmetry": 0.21, "isotope": "43Ca", "quadrupole_coupling_size_MHz": 1.86, "highest_NQR_line_MHz": 0.396}, "La": {"Vzz_1e21_V_per_m2": 5.33, "asymmetry": 0.08, "Vzz_axis": "at 38° to its shortest bond (to O)", "isotope": "139La", "quadrupole_coupling_size_MHz": 26.6, "highest_NQR_line_MHz": 5.69}, "O1": {"Vzz_1e21_V_per_m2": -0.121, "asymmetry": 0.44, "isotope": "17O", "quadrupole_coupling_size_MHz": 0.075, "highest_NQR_line_MHz": 0.022}, "O2": {"Vzz_1e21_V_per_m2": -0.91, "asymmetry": 0.2, "isotope": "17O", "quadrupole_coupling_size_MHz": 0.563, "highest_NQR_line_MHz": 0.167}, "O3": {"Vzz_1e21_V_per_m2": -24.5, "asymmetry": 0.88, "isotope": "17O", "quadrupole_coupling_size_MHz": 15.2, "highest_NQR_line_MHz": 4.09}, "O4": {"Vzz_1e21_V_per_m2": 22.9, "asymmetry": 0.88, "isotope": "17O", "quadrupole_coupling_size_MHz": 14.2, "highest_NQR_line_MHz": 3.82}}}, "structure": {"cell": {"a": 6.742, "b": 4.083, "c": 6.808, "beta": 99.55}, "sites": [["Ca", "2a", 0, 0, 0], ["La", "2a", 0.4094, 0, 0.4106], ["O", "2a", 0.0583, 0, 0.3538], ["O", "2a", 0.3554, 0, 0.0703], ["O", "2a", 0.6541, 0, 0.7702], ["O", "2a", 0.7945, 0, 0.6524]], "relaxed_in": "r²SCAN", "starting_structure": "a calculated one from the Alexandria database"}, "ground_state": {"method": "r²SCAN", "program": "dft", "energy_above_hull_meV_per_atom": 113, "magnetic_order": "ferromagnetic", "kind_of_order_is_decided_in_this_method": false}, "notes_on_the_results": {"notes": ["Where the asymmetry is near 1, Vzz's sign and axis say little.", "The remaining notes are on the crystal's structure and ground state.", "The magnetic order is undecided, since the lowest states are too close to rank with confidence.", "The gap depends on the order: in r²SCAN and on the same k-points, another state, with opposed spins and no net moment, has a gap that is 0.18 eV wider."]}, "run_times": {"this_property": ["r²SCAN single point with electric field gradients (6 atoms, 512 k-points, spin-polarised): 67 s on 4 vCPUs (AMD EPYC)."]}}